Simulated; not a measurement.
{"formula": "Y2GeWO8", "space_group": "I-4", "property": "dielectric response", "method": {"name": "r²SCAN perturbation theory, at 0 K", "program": "dft", "known_error": "In our tests against measurements, in r²SCAN, electronic permittivities under 5, in transition metals' compounds, were typically 10% off (4 crystals), and static ones under 20 were 4% off (85, mostly measured at room temperature)."}, "notes": ["The indices and the reflectance, at normal incidence, hold well below the gap and above the vibrations, and the polarisability is by Clausius and Mossotti's relation. A single permittivity is a mean over directions, and the single index and the reflectance follow from the mean electronic permittivity. The principal indices are listed lowest first, and the birefringence is their spread.", "Tensors have x along a and y in the plane of a and b, and a Born tensor is that of the atom at its site's listed position, with a row for each direction of the field. An element's sites are numbered in the structure's order.", "The listed frequencies are harmonic, at Γ and transverse, with each degenerate set given once. Stability away from Γ wasn't calculated.", "The values leave out spin–orbit coupling.", "The remaining notes are on the crystal's structure and ground state.", "In a wide-gap oxide of Ti, V, Nb, Ta, Mo or W, the gap in r²SCAN is typically 0 to 15% below the measured edge of absorption, by our tests."], "caution": "Some of these results are doubtful; see the notes after them.", "structure": {"cell": {"a": 5.099, "c": 11.02}, "sites": [["Y", "2a", 0, 0, 0], ["Y", "2c", 0, 0.5, 0.25], ["Ge", "2b", 0, 0, 0.5], ["W", "2d", 0, 0.5, 0.75], ["O", "8g", 0.1576, 0.2408, 0.8326], ["O", "8g", 0.17, 0.7608, 0.4126]], "relaxed_in": "r²SCAN", "starting_structure": "a guess, made by putting other elements into another crystal's structure, and relaxing or resizing it with learned potentials"}, "values": {"static_permittivity": 16.3, "electronic_permittivity": 4.19, "ionic_permittivity": 12.2, "refractive_index": 2.05, "principal_refractive_indices": [2.003, 2.068, 2.068], "birefringence": 0.065, "reflectance_below_the_gap": 0.118, "electronic_polarisability_Å3_per_formula_unit": 17.6, "static_permittivity_tensor": [[17.2, 0, 0], [0, 17.2, 0], [0, 0, 14.6]], "electronic_permittivity_tensor": [[4.28, 0, 0], [0, 4.28, 0], [0, 0, 4.01]], "born_charges_e": [{"site": "Y1", "mean": 4.15, "tensor": [[4.06, -0.33, 0], [0.33, 4.06, 0], [0, 0, 4.33]]}, {"site": "Y2", "mean": 4.14, "tensor": [[4.43, 0.11, 0], [-0.11, 4.43, 0], [0, 0, 3.55]]}, {"site": "Ge", "mean": 3.57, "tensor": [[3.49, 0.08, 0], [-0.08, 3.49, 0], [0, 0, 3.73]]}, {"site": "W", "mean": 5.65, "tensor": [[6.05, 0.17, 0], [-0.17, 6.05, 0], [0, 0, 4.84]]}, {"site": "O1", "mean": -2.19, "tensor": [[-1.92, 0.97, -0.3], [0.96, -2.76, 0.93], [-0.2, 0.81, -1.88]]}, {"site": "O2", "mean": -2.19, "tensor": [[-2.13, 0.33, 0.21], [0.35, -2.21, -0.19], [0.12, -0.36, -2.23]]}], "infrared_active_frequencies_cm-1": [65, 120, 176, 196, 202, 218, 246, 274, 334, 366, 371, 448, 460, 477, 673, 682, 776, 804], "permittivity_that_each_adds": [0.89, 2.34, 1.55, 2.05, 0.27, 0.9, 0.46, 0.79, 0.33, 0.0, 0.93, 0.02, 0.22, 0.19, 0.16, 0.54, 0.42, 0.1], "other_optical_frequencies_cm-1": [247, 297, 346, 528, 737, 911], "highest_polar_longitudinal_frequency_cm-1": 877}, "ground_state": {"method": "r²SCAN", "program": "dft", "energy_above_hull_meV_per_atom": 0, "magnetic_order": "none"}, "notes_on_the_results": {"notes": ["Of the 12.2 that the ions add to the mean permittivity, 2.34 comes from the vibration at 120 cm⁻¹ (kinetic energy 44% O, 32% W, 14% Y and 11% Ge), 2.05 from that at 196 cm⁻¹ (57% Y, 25% O and 15% W) and 1.55 from that at 176 cm⁻¹ (59% Y and 38% O). The lowest vibration that adds 0.1 or more is at 65 cm⁻¹ (51% W, 23% O and 20% Y), and adds 0.89. The polar vibrations' mean frequency, weighted by what each adds and taken over inverse squares, is 151 cm⁻¹.", "The lowest optical vibration's kinetic energy is 51% W, 23% O and 20% Y, and the highest one's 100% O.", "In this method a strain lowers the structure's energy, so it is mechanically unstable, and these values are for it undistorted."]}, "run_times": {"this_property": ["r²SCAN DFPT Γ-point phonons, permittivity and Born charges with their ground state (12 atoms, 75 k-points, further k-points of its own for the field's response): 12 s on 16 vCPUs (AMD EPYC)."]}}